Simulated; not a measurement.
{"formula": "BaLaMg10", "space_group": "Pmmm", "property": "Bader charges", "method": {"name": "r²SCAN, with Bader's analysis of the density", "program": "our DFT code", "known_error": "In our tests on over 100 crystals, our DFT code's and VASP's mean charges of an element differed by 0.01 e in the median, and by about 0.3 e at most, in perchlorates, where our DFT code's match a calculation with all the electrons."}, "notes": ["Sites are numbered by element in the order of the structure's list, and are given only where an element's atoms differ by 0.05 e or more.", "A Bader charge is not an oxidation state: in a salt it's usually smaller, and in an alloy it also counts how the atoms share the space.", "Our own script averages the atoms' charges, and gives any maximum of the density on a bond between two like atoms of a non-metal or metalloid to those atoms.", "Electrons between the atoms, as in an electride, count as an atom's unless the density has a maximum there."], "values": {"mean_charges_e": {"Ba": 1.04, "La": 1.11, "Mg": -0.22}, "charges_of_unlike_sites_e": {"Mg1": -0.19, "Mg2": 0.19, "Mg3": -0.86, "Mg4": -1.14, "Mg5": 0.46}, "mean_basin_volumes_Å3": {"Ba": 33.0, "La": 31.6, "Mg": 26.8}}, "structure": {"cell": {"a": 5.008, "b": 6.189, "c": 10.722}, "sites": [["Ba", "1a", 0, 0, 0], ["La", "1g", 0, 0.5, 0.5], ["Mg", "1d", 0.5, 0, 0.5], ["Mg", "1f", 0.5, 0.5, 0], ["Mg", "2q", 0, 0, 0.3398], ["Mg", "2r", 0, 0.5, 0.1751], ["Mg", "4v", 0.5, 0.2567, 0.2606]], "relaxed_in": "r²SCAN", "starting_structure": "a calculated one from the Alexandria database"}, "ground_state": {"method": "r²SCAN", "program": "our DFT code", "energy_above_hull_meV_per_atom": 21, "magnetic_order": "none"}, "run_times": {"this_property": ["Our DFT code, r²SCAN single point with Bader charges (12 atoms, 280 k-points): 14 s on 16 vCPUs (AMD EPYC)."]}}